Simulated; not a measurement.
{"formula": "Ag4TeF10", "space_group": "I4/m", "property": "magnetocrystalline anisotropy and orbital moments", "method": {"name": "r²SCAN with spin–orbit coupling, by second variation with a local stand-in for r²SCAN's exchange–correlation kernel in the spins' response", "program": "dft", "known_error": "On 20 ferromagnetic metals in our tests, given their measured structures and orders, it had the measured easy direction for 15 and the anisotropy constant within a factor of two for 10, but another order can reverse its sign."}, "notes": ["These values belong to the calculated collinear order, which may well not be the real one, and another order would have others.", "The finest k-mesh has 2,744 points, with 119 empty bands and a smearing of 0.1 eV.", "An element's sites are numbered as they come in the structure.", "The remaining notes are on the crystal's structure and ground state.", "Without a U, r²SCAN can turn an insulating oxide or halide with moments into a metal.", "r²SCAN can give a metal moments that are too large, or that the real one lacks, and can choose the wrong order."], "caution": "The crystal's structure or ground state is in some doubt; see the notes after the results.", "structure": {"cell": {"a": 8.69, "c": 5.447}, "sites": [["Ag", "8h", 0.1949, 0.411, 0], ["Te", "2a", 0, 0, 0], ["F", "4d", 0, 0.5, 0.25], ["F", "16i", 0.1163, 0.1689, 0.2338]], "relaxed_in": "r²SCAN", "starting_structure": "a calculated one from the Alexandria database"}, "values": {"anisotropy_constant_MJ_per_m3": null}, "ground_state": {"method": "r²SCAN", "program": "dft", "energy_above_hull_meV_per_atom": 107, "magnetic_order": "ferromagnetic", "kind_of_order_is_decided_in_this_method": false}, "notes_on_the_results": {"notes": ["None of the figures below is given as a value, since it is an oxide or a halide that comes out as a metal, which is often false and then spoils the anisotropy.", "Spin–orbit coupling is added to the collinear state by second variation. In r²SCAN the spin moments within atomic spheres are Ag 0.33, F1 0.17, F2 0.04 μB. The net spin moment gives μ₀M = 0.11 T.", "The easy axis comes out as c. Spins at right angles to it, along a, cost 0.247 meV per magnetic atom more, so K = 0.77 MJ/m³, to within about 0.07 from the k-points and their smearing.", "Orbital moments within atomic spheres, in second variation, with the spins along c and then along a, and positive where parallel to the atom's spin: Ag 0.071 and 0.108; F1 −0.006 and −0.013 μB.", "The remaining notes are on the crystal's structure and ground state.", "The magnetic order is undecided, since the lowest states are too close to rank with confidence.", "The ground state's Fermi level lies about 0.2 eV below a gap of about 3.3 eV, with 2 holes between them for every 15 atoms."]}, "run_times": {"this_property": ["r²SCAN single point with force-theorem magnetic anisotropy, 2 runs (15 atoms, 7×7×7 k-mesh, spin-polarised): 43 s and 2.6 min (14×14×14 k-mesh for the non-self-consistent bands) on 16 vCPUs (AMD EPYC).", "pymatgen, Ewald sums of magnetic dipoles: 1 s on 4 vCPUs (AMD EPYC).", "Together these used 54 vCPU-minutes."]}}